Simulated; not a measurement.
{"formula": "NdSbO4", "space_group": "P2_1/c", "property": "lattice thermal conductivity", "of": {"temperature_K": 300}, "method": {"name": "the phonons' Boltzmann equation by relaxation times, with three-phonon and isotope scattering, and wave-like tunnelling between branches, on forces from r²SCAN", "program": "Our DFT code and phono3py 4.13, with our own scripts for the force constants", "known_error": "In our tests near 300 K, some in PBEsol, crystals that were too anharmonic for this method or had imaginary modes came out at 0.3 to 4 times the measured value."}, "notes": ["The crystal is taken as perfectly ordered, and any mixing of its elements on one kind of site, as in a solid solution, would usually lower the conductivity, and greatly if their masses differ widely.", "The 4f levels that are held in the core, which scatter phonons in a real crystal, are left out.", "Wavevectors q are in the reciprocal axes of the conventional cell.", "Our tests of these vibrations against measurement had no crystal with a partly filled 4f shell in the core.", "The values leave out spin–orbit coupling.", "The remaining notes are on the crystal's structure and ground state.", "Nd is calculated as trivalent, with its 4f electrons held in the core, so their moment and levels are left out. Its PAW file is pslibrary's, regenerated with an added f projector that was set by agreement with VASP.", "The gap in r²SCAN is usually too narrow, but the 4f levels that are left out, above all Pr's and Tb's, can really lie inside a wide gap, and make the real one narrower still.", "The ground state's values with spin–orbit coupling are our DFT code's without it, plus the changes that VASP finds in r²SCAN, since our DFT code can't add it with our PAW files that hold 4f electrons in the core."], "caution": "Some of these results are doubtful; see the notes after them.", "structure": {"cell": {"a": 7.678, "b": 5.52, "c": 7.675, "beta": 100.36}, "sites": [["Nd", "4e", 0.1508, 0.2258, 0.3994], ["Sb", "4e", 0.3365, 0.7317, 0.1987], ["O", "4e", 0.1203, 0.5237, 0.1735], ["O", "4e", 0.1729, 0.5032, 0.6298], ["O", "4e", 0.3325, 0.6417, 0.9452], ["O", "4e", 0.4398, 0.0886, 0.7968]], "relaxed_in": "r²SCAN", "starting_structure": "a calculated one from the Materials Project"}, "values": {"conductivity_W_per_m_K": null}, "ground_state": {"method": "r²SCAN", "program": "our DFT code", "energy_above_hull_meV_per_atom": 0, "magnetic_order_without_4f_moments": "none"}, "notes_on_the_results": {"notes": ["The conductivity isn't settled, since the fitted force constants give imaginary phonons, among them one of 13i cm⁻¹ at q = (1/2, 0, 0) (in the Brillouin zone of P2_1/c), with 49% of its kinetic energy on Nd, 32% on Sb and 20% on O, so the crystal may be unstable at 0 K in this method, though the error from the fit or the k-points can be as large in a soft mode.", "With the imaginary modes simply left out, phono3py gives 4.8 W/(m K) at 300 K, as a mean over directions, with principal values from 3.1 to 5.9. That is by relaxation times and tunnelling, and without four-phonon scattering. It may be far off, and counts as no value. In our test in DFT, five real crystals with modes of up to 110i cm⁻¹ came out at 0.3 to 1.9 times their measured conductivities.", "A separate calculation of its harmonic spectrum, by frozen waves, found no imaginary mode at its own wavevectors.", "The remaining notes are on the crystal's structure and ground state.", "Learned potentials relaxed some other structures of this formula and put them higher, and DFT didn't calculate them, so one may still be lower."]}, "run_times": {"this_property": ["Drawing of randomly displaced supercells: 3 s on 4 vCPUs (AMD EPYC).", "Our DFT code, r²SCAN single point, 74 runs: from 8 s (72 atoms, 4 k-points) to 39 s (120 atoms, 2×2×2 k-mesh) on 16 vCPUs (AMD EPYC), summing to 21 min.", "Our DFT code, r²SCAN DFPT permittivity and Born charges with their ground state (24 atoms, 32 k-points, 256-point k-mesh for the field's response in a reduced basis): 4.2 min on 16 vCPUs (AMD EPYC).", "phono3py, harmonic phonons, after a fit of force constants to given forces (24 atoms, 225 q-points): 3.4 min on 16 vCPUs (AMD EPYC).", "phono3py, phonon Boltzmann transport by relaxation times with three-phonon scattering, after a fit of force constants to given forces (24 atoms, 225 q-points): 5.0 min on 16 vCPUs (AMD EPYC).", "Together these used 9.0 vCPU-hours."]}}